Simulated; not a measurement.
{"formula": "Sc3Fe2Si3", "space_group": "Cmcm", "property": "phonon-limited electrical resistivity", "method": {"name": "An attempt at harmonic phonons and their coupling to the electrons by linear response in r²SCAN, without spin–orbit coupling, and then at the Boltzmann equation, whose result our own script scales to the converged plasma energy", "program": "dft", "known_error": "In our tests it gave 0.35 to 1.6 times the measured resistivities of 37 compounds, and typically 0.85 times."}, "notes": ["The remaining notes are on the crystal's structure and ground state.", "r²SCAN puts the magnetic metals Cr, Fe and Co too low in energy beside many of their compounds, so one that has been made can seem unstable, most of all where that element is among its competing phases.", "r²SCAN can give a metal moments that are too large, or that the real one lacks, and can choose the wrong order."], "caution": "Some of these results are doubtful; see the notes after them.", "values": {"resistivity_300K_microohm_cm": null}, "structure": {"cell": {"a": 3.964, "b": 9.935, "c": 13.013}, "sites": [["Sc", "4c", 0, 0.1347, 0.25], ["Sc", "8f", 0, 0.417, 0.1129], ["Fe", "8f", 0, 0.2849, 0.583], ["Si", "4c", 0, 0.8297, 0.25], ["Si", "8f", 0, 0.1137, 0.0403]], "relaxed_in": "r²SCAN", "starting_structure": "a calculated one from the Materials Project"}, "ground_state": {"method": "r²SCAN", "program": "dft", "energy_above_hull_meV_per_atom": 4, "magnetic_order": "antiferromagnetic"}, "notes_on_the_results": {"notes": ["No value is given. The ground state has moments, which a run in PBEsol didn't keep, and this calculation is of the crystal without them.", "The run's numbers follow all the same. They may be far off.", "The DFT code relaxed the crystal again in r²SCAN, where its volume is 2.7% smaller. Linear response gave its harmonic phonons and their coupling to the electrons, on a mesh that stands for a supercell 12 Å wide. The electrons' smearing of 0.4 eV, with which the phonons were calculated, can hide a weak charge-density wave. For the sums over the Fermi surface, the phonons and their coupling were interpolated onto a much denser mesh.", "By the Boltzmann equation, phonons give a perfect crystal 61.5 μΩ cm at 300 K, as the inverse of its mean conductivity. It is 31.4 along a, 85.1 along b and 193 along c.", "Carriers, in r²SCAN: a plasma energy of 2.07 eV, 0.39 states per eV per atom at the Fermi level, and a root mean square speed of 0.26 × 10⁶ m/s. The plasma energy is a root mean square over directions. It is 2.91 along a, 1.78 along b and 1.09 along c.", "Scattering: λ = 0.22, and λ_tr = 0.24 with each collision counted by how much it turns the current. Half of λ_tr comes from phonons under 24.3 meV. The lifetime, by Drude's formula, is 18.6 fs.", "In μΩ cm, the resistivity is 1207 λ_tr over the square of the plasma energy in eV, times 0.90 for how fully 300 K excites the phonons, and times 1.00 for the rest: the current favours the states that scatter least, and the bands change within kT of the Fermi level. With only the temperature and the phonons' excitation changed, as in Ziman's formula, it rises by 0.397% per K at 300 K, and falls to 6.27 μΩ cm at 77 K, where that formula errs high. Half of the resistivity at 77 K comes from phonons under 20.3 meV.", "The mean free path, weighted by the current, is 5.24 nm. A square wire 8 nm wide along a, the best of three directions at right angles, would have 45.4 μΩ cm, if its walls scatter every electron diffusely. Wires in other directions may differ: in our two tests on cubic metals, they gave up to 7% more in NiAl, and about twice as much in ReO₃.", "By Drude's formula, the resistivity is scaled from the plasma energy on the Fermi surface's mesh to the converged one. The mean free path isn't scaled, and its change with the mesh isn't given. With an eighth of the points on the mesh for the Fermi surface, the resistivity comes out within 1%, and the wire's differs by under 1%. The full mesh's density of states is within 3% of the converged one. The phonons' own mesh wasn't refined. The phonons were calculated directly at none of the wavevectors that would double the primitive cell, so an instability there could be missed."]}, "run_times": {"this_property": ["r²SCAN single point (16 atoms, 40 k-points): 18 s on 4 vCPUs (Intel Xeon).", "r²SCAN single point (16 atoms, 450 k-points): 19 s on 16 vCPUs (Intel Xeon).", "r²SCAN relaxation (16 atoms, 160 k-points, 6 steps): 10 s on 16 vCPUs (AMD EPYC).", "r²SCAN DFPT electron–phonon coupling with its ground state, Boltzmann resistivity and Eliashberg equations (16 atoms, 243 k-points, 9-point q-mesh, 4,608-point fine k- and q-mesh): 3.3 h on 60 vCPUs (Intel Xeon).", "Together these used 197 vCPU-hours."]}}